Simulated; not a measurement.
{"formula": "BaCN2", "space_group": "P3_121", "property": "spin–orbit splittings at the band edges", "method": {"name": "r²SCAN with spin–orbit coupling", "program": "dft", "known_error": "In our tests on 11 semiconductors with no atom heavier than tellurium, r²SCAN's split-off energies were typically 5% under the measured ones (in Carrier and Wei, arXiv:cond-mat/0403409), while its gaps are usually too narrow, and its spin splittings have had only one test against measurement (Sakano et al., arXiv:1205.3005)."}, "notes": ["The bands, and so the gap, were made self-consistent with spin–orbit coupling, with no atom moved.", "Coordinates of k are in the reciprocal axes of the conventional cell.", "The remaining notes are on the crystal's structure and ground state.", "The gap in r²SCAN is typically 20 to 30% too narrow, by our tests."], "values": {"r²SCAN_gap_without_the_coupling_eV": 3.49, "r²SCAN_gap_with_the_coupling_eV": 3.48, "valence_top_at": "near k = (0, 0.12, 0.46)", "conduction_bottom_at": "L", "valence_spin_splitting_meV": 10, "conduction_spin_splitting_meV": 0, "conduction_spin_splitting_coefficient_α_eV_Å": "under 0.05"}, "structure": {"cell": {"a": 5.872, "c": 6.684}, "sites": [["Ba", "3a", 0.3578, 0, "1/3"], ["C", "3b", 0.2743, 0, "5/6"], ["N", "6c", 0.17, 0.7935, 0.9299]], "relaxed_in": "r²SCAN", "starting_structure": "a calculated one from the Alexandria database"}, "ground_state": {"method": "r²SCAN", "program": "dft", "energy_above_hull_meV_per_atom": 19, "magnetic_order": "none"}, "notes_on_the_results": {"notes": ["Without the coupling, neither edge is a threefold level that lies clear of the other bands, so no split-off energy is given.", "Spins at the valence edge: the band's two branches lie 10 meV apart. The edge lies 0.159 Å⁻¹ from A, where time reversal makes them meet, and 20 meV higher than the band there. That is more than the splitting, so the edge has been moved by something else, and no linear coefficient describes it. Close to A the band's branches part by 2αk, with α of 0.08 eV Å along [0 0 1] and under 0.05 across it, which doesn't count as the edge's.", "Spins at the conduction edge: the band's two branches lie within 1 meV of each other. Near L they have no splitting that is linear in k, or one with a coefficient under 0.05 eV Å. The fit gives about 0.012, which is too small to be resolved here.", "The remaining notes are on the crystal's structure and ground state.", "The crystal lies 19 meV per atom above another structure of this formula, one from our own calculations in space group I4/mcm."]}, "run_times": {"this_property": ["r²SCAN+SOC single point with band energies (12 atoms, 4×4×4 k-mesh, with a search for the band edges over many further k-points): 30 s on 16 vCPUs (Intel Xeon)."]}}